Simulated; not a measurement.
{"formula": "Li2MoO4", "space_group": "R-3", "property": "the electronic and static permittivities, Born charges and optical vibrations at Γ", "method": {"name": "the dielectric response, starting from the crystal as relaxed in PBE", "program": "our DFT code", "run_in": "PBE", "as_run": ["Our DFT code calculated the response to a field and the vibrations at Γ by perturbation theory in PBE, for the relaxed crystal."], "by_quantity": ["birefringence: PBE, of the electrons alone, at long wavelengths; in size", "refractive index: PBE, of the electrons alone, at long wavelengths"], "in_general": "Perturbation theory gives the electronic permittivity and, except in most magnets, the Born charges. Where it can't take the ground state's functional, another stands in. Harmonic vibrations give the ions' part. Against measurements, r²SCAN's electronic permittivity was typically 5% off (HSE06's 2%), at worst 31% high or 66% low, and the top frequency 3%. Across 120 crystals, r²SCAN's static permittivity was typically 4% off below 20, and 21% above. Our DFT code gives the electrons' response and force constants. A repeat uses VASP. Our own scripts take slopes where runs give only forces or Berry phases, impose symmetry and sum rules, find the modes, and apply Gonze and Lee's formulas."}, "notes": ["Our DFT code calculated the response to a field and the vibrations at Γ by perturbation theory in PBE, for the relaxed crystal."], "values": {"electronic_permittivity": 2.82, "static_permittivity": 5.5, "refractive_index": 1.68, "birefringence": 0.006, "lowest_optical_vibration_at_Γ_in_cm⁻¹": 58, "highest_vibration_at_Γ_without_the_longitudinal_shift_in_cm⁻¹": 894, "highest_vibration_at_Γ_with_the_longitudinal_shift_in_cm⁻¹": 904}, "structure": {"cell": {"a": 14.52, "c": 9.677}, "sites": [["Li", "18f", 0.0174, 0.2109, 0.4144], ["Li", "18f", 0.0198, 0.2124, 0.0849], ["Mo", "18f", 0.0164, 0.2122, 0.7497], ["O", "18f", 0.0013, 0.3264, 0.7488], ["O", "18f", 0.0843, 0.2106, 0.5974], ["O", "18f", 0.0851, 0.2116, 0.902], ["O", "18f", 0.0977, 0.2104, 0.2497]], "relaxed_in": "PBE", "starting_structure": "a measured one from the Crystallography Open Database"}, "notes_on_the_results": {"notes": ["Electronic permittivity ε∞, with the ions held: 2.82 in the plane of a and b and 2.84 along c, with a mean of 2.82. Well below the gap and above the vibrations, the mean gives a refractive index of 1.680, and the birefringence is 0.006, with the higher index for a field along c.", "Born charges in e, as means over directions, with their range over an element's sites: Li +1.18 to +1.19, Mo +3.44, O −1.47 to −1.43.", "Static permittivity, with the ions free and the cell held: 5.42 in the plane of a and b and 5.80 along c, with a mean of 5.55. Of the 2.72 that the ions add to the mean, 0.63 comes from the vibration at 398 cm⁻¹ (kinetic energy 58% Li and 41% O) and 0.35 from that at 809 cm⁻¹ (79% O and 20% Mo). The lowest vibration that adds 0.1 or more is at 299 cm⁻¹ (70% O and 23% Li), and adds 0.17. The polar vibrations' mean frequency, weighted by what each adds and taken over inverse squares, is 389 cm⁻¹. That leaves out those under 179 cm⁻¹, which together add only 0.10.", "Optical vibrations at Γ, without the longitudinal shift, run from 58 to 894 cm⁻¹, and number 123. The lowest one's kinetic energy is 50% Mo and 46% O, and the highest one's 98% O. With the field that a long polar wave brings, the highest frequency in any direction is 904 cm⁻¹, and that vibration's kinetic energy is 81% O and 17% Mo."]}, "run_times": {"this_calculation": ["Our DFT code, PBE DFPT Γ-point phonons, permittivity and Born charges with their ground state (42 atoms, 3×3×3 k-mesh): 23 min on 16 vCPUs (Intel Xeon)."]}}